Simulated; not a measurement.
{"formula": "CsBiSnTe3", "space_group": "P2_1/m", "property": "refractive index and optical absorption", "method": {"name": "r²SCAN+rVV10 by independent particles, moved to HSE06's gap, without excitons, local fields, phonons or spin–orbit coupling", "program": "dft", "known_error": "In our test on PbTe, whose gap spin–orbit coupling nearly closes, this method falsely made it a solar cell of 28% efficiency."}, "notes": ["If p, d or f levels of Bi and Te form a band edge, spin–orbit coupling mixes them, which can brighten a weak or forbidden transition, though not one that parity forbids, and can shrink the spread between polarisations.", "The onsets share the error of HSE06's gap. In our tests on 56 compounds of Tl, Pb or Bi, HSE06 without spin–orbit coupling missed the measured gap by 0.5 eV on average, and was usually too wide.", "Coordinates of k are in the reciprocal axes of the conventional cell.", "The remaining notes are on the crystal's structure and ground state.", "The ground state's two gaps alone don't show whether spin–orbit coupling has inverted the bands.", "Without spin–orbit coupling, the gap in r²SCAN+rVV10 of a compound of Pb, Bi or Po can be far wider than the real one, as it is in PbTe and Bi₂Te₃.", "With spin–orbit coupling a gap in r²SCAN+rVV10 is usually too narrow, unless the bands are inverted, so it needn't be nearer the real one than the gap without."], "caution": "Some of these results are doubtful; see the notes after them.", "values": {"refractive_index_at_long_wavelengths": 3.37, "electronic_permittivity": 11.3, "refractive_index_at_589_nm": 3.74, "refractive_index_at_589_nm_by_polarisation": {"along b": 3.61, "at 31° from a": 3.48, "at 53° from c": 4.17}, "birefringence_at_long_wavelengths": 0.767, "birefringence_at_589_nm": 0.688, "abbe_number": null, "onset_of_direct_absorption_at_1_per_μm_eV": 1.3, "onset_above_band_gap_eV": 0.1, "onset_of_direct_absorption_at_10_per_μm_eV": 1.57, "direct_absorption_at_589_nm_per_μm": 13, "efficiency_of_an_ideal_solar_cell_0.5_μm_thick_by_direct_absorption_percent": 29.7}, "structure": {"cell": {"a": 9.727, "b": 4.436, "c": 12.238, "beta": 111.62}, "sites": [["Cs", "2e", 0.2281, 0.25, 0.2774], ["Bi", "2e", 0.6298, 0.25, 0.1548], ["Sn", "2e", 0.1256, 0.25, 0.5516], ["Te", "2e", 0.1218, 0.25, 0.7835], ["Te", "2e", 0.6116, 0.25, 0.9011], ["Te", "2e", 0.6588, 0.25, 0.4256]], "relaxed_in": "r²SCAN+rVV10", "starting_structure": "a calculated one from the Alexandria database"}, "ground_state": {"method": "r²SCAN+rVV10", "program": "dft", "energy_above_hull_meV_per_atom": 0, "magnetic_order": "none"}, "notes_on_the_results": {"notes": ["Spin–orbit coupling takes much of HSE06's gap, so this spectrum, which lacks it, may be far from the real one.", "Every transition is moved up by 0.22 eV, which makes the least direct gap 1.26 eV, as in HSE06. The band gap in HSE06 is 1.20 eV, and without phonons nothing is absorbed between the two.", "The transition across r²SCAN+rVV10's least direct gap, at a point near k = (0, 0, 0.13), is weak: its Kane energy 2|p|²/m is 0.86 eV, as a mean over polarisations. The first transition at that point whose mean Kane energy is 1 eV or more lies 0.61 eV higher.", "Some polarisation reaches 1 per μm at 1.26 eV, and at 1.97 eV all of them do, a spread of 0.71 eV. The first polarisation lies nearly perpendicular to the bc plane and the last at 15° from c, 83° apart.", "Up to 8 eV, the mean ε₂, smoothed by 0.1 eV, has peaks of 8.0 at 1.7 eV, 19 at 3.2 eV and 3.4 at 7.3 eV.", "Light of 589 nm lies above the direct gap, so the index there is the real part of a complex one, which we haven't tested and which can change fast with the wavelength. The mean index rises by 0.5840 from 656 to 486 nm, for an Abbe number of 4.7, which doesn't count, since the crystal absorbs at or near those wavelengths.", "Sunlight (AM1.5G) offers 39.8 mA/cm² above the band gap of 1.20 eV, of which a film 500 nm thick on a mirror, with no reflection at its front, absorbs 35.6 by direct transitions. With only the radiative loss of a perfect absorber with that gap, a film's efficiency would be 29.7%.", "Spin–orbit coupling, which is left out, narrows the least direct gap by 0.48 eV, and may move the onsets by as much. A solar cell's efficiency could be far from this one.", "Spin–orbit coupling may invert these bands, which would make this spectrum's edge false."]}, "run_times": {"this_property": ["HSE06 single point with band energies (12 atoms, 36 k-points, bands at 6 k-points): 21 s on 32 vCPUs (AMD EPYC).", "r²SCAN+rVV10 single point with independent-particle optics (12 atoms, 40 k-points, 20-point k-mesh for the optics, 168 bands, k·p interpolation between the k-points): 64 s on 4 vCPUs (AMD EPYC).", "r²SCAN+rVV10 single point with independent-particle optics (12 atoms, 40 k-points, 1 k-point for the optics, 22 empty bands): 33 s on 4 vCPUs (AMD EPYC).", "Together these used 18 vCPU-minutes."]}}